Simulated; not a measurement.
{"material": "amorphous Zr₆₅Al₃₅ oxynitride with 40% N", "family": "amorphous high-κ oxides", "design": {"base": "Zr", "second": "Al", "second_percent": 35, "third": null, "third_percent": 0, "fourth": null, "fourth_percent": 0, "nitrogen": 40}, "nominal_atomic_percent": {"Al": 13.88, "N": 24.13, "O": 36.2, "Zr": 25.79}, "method": "One cell of this glass, which learned potentials quenched from the melt and DFT then relaxed. One cell's values scatter about the glass's. Springs kept the hot anions from pairing. So fast a quench leaves more disorder than a real glass has, and the composition may really crystallise or unmix. VASP then calculated the cells in r²SCAN+rVV10 at one k-point, without spin. A cell counts as relaxed if no force is over 0.15 eV/Å. A learned potential proposes how the ions follow a strain or a field, and directions in which it slides are pinned. That can leave one cell's modulus a fifth too high. The moduli are Voigt's averages, an upper bound. Neighbours are counted within 1.32 times the cation's usual distance to its three nearest anions, and their means are over the cations. The mean bond length averages each kind of bond's median. The formation energy is from the elements' crystals and molecules, whose runs had their own cutoff and k-meshes, with no correction. The electrons' responses are plain r²SCAN's. The spectrum is of independent electrons on a finer mesh, with the empty bands raised by HSE06's shift. Tauc's line is fitted where α is 30,000 to 200,000 per cm, and no gap is given where it ends well below the cells' lowest transitions. The index is at 633 nm, from ε∞ in a finite field, with that spectrum's dispersion.", "check_against_measurements": {"summary": "Against measurements on dense films and bulk glasses of oxides and oxynitrides, this method's mean error, and its root-mean-square error in a change, were: density 1% low and 5% (45 cases); Young's modulus 18% low and 21% (29 cases); index 1% high and 3% (34 cases); dielectric constant κ 3% low and 37% (76 cases); Tauc gap 13% low and 23% (31 cases, and 1 with no value). Over amorphous materials of all sorts, they were 1% high and 2% for 50 bond lengths, and 1% high and 13% for 53 coordination numbers. No formation energy or thermal conductivity was compared.", "properties": {"density": {"bar": "met", "least_change_taken_as_resolved": "12%"}, "Young's modulus": {"bar": "missed, with an error in a change of 21% (23% among films), against a bar of 11% and 64% for predicting no change", "least_change_taken_as_resolved": "26%"}, "refractive index": {"bar": "missed, with an error in a change of 4.1% among films, against a bar of 3.5% and 19% for predicting no change", "least_change_taken_as_resolved": "7%"}, "dielectric constant κ": {"bar": "missed, with an error in a change of 37% (45% among films), against a bar of 15% and 90% for predicting no change", "least_change_taken_as_resolved": "57%"}, "Tauc gap": {"bar": "missed, with an error in a change of 23%, against a bar of 9% and 39% for predicting no change", "least_change_taken_as_resolved": "26%"}, "mean bond length": {"bar": "missed, with an error in a change of 2.7% among films, against a bar of 2% and 22% for predicting no change", "least_change_taken_as_resolved": "4%"}, "mean coordination number": {"bar": "missed, with an error in a change of 13% (15% among films), against a bar of 10% and 69% for predicting no change", "least_change_taken_as_resolved": "17%"}}}, "known_limit": "In the comparison with measurements, five of nine films with much La or Zr had a calculated κ of 1.6 to 1.8 times the measured one, though two of LaLuO₃ had a third too little. So a rise in κ that comes from adding either may not be real.", "atoms_in_the_cell": {"Al": 13, "N": 23, "O": 35, "Zr": 25}, "density_g_per_cm3": 4.727, "youngs_modulus_gpa": 137.707, "mean_coordination": 5.237, "mean_bond_length_angstrom": 2.067, "formation_energy_ev_per_atom": -2.653, "bulk_modulus_gpa": 121.719, "shear_modulus_gpa": 52.502, "failures": [], "structure_from_the_learned_potential": {"cubic_cell_side_angstrom": 10.732, "positions_angstrom": {"Al": [[4.66, 2.52, 6.287], [2.672, 0.769, 8.128], [2.287, 2.467, 1.703], [3.046, 3.071, 9.755], [3.169, 0.185, 0.233], [2.646, 7.291, 6.234], [3.949, 1.835, 3.949], [9.948, 8.524, 9.907], [6.322, 0.176, 5.38], [8.236, 7.786, 1.445], [5.087, 1.434, 1.242], [1.386, 7.515, 3.532], [0.989, 10.515, 2.579]], "N": [[3.472, 7.746, 10.688], [4.184, 1.722, 10.385], [9.721, 10.34, 6.864], [1.67, 0.806, 1.079], [6.568, 6.216, 7.921], [2.876, 0.361, 3.716], [5.609, 1.803, 4.838], [4.552, 10.305, 1.338], [10.679, 4.896, 4.01], [9.227, 4.422, 8.936], [3.129, 5.52, 5.682], [8.83, 2.195, 3.687], [6.537, 10.478, 7.197], [1.081, 7.525, 7.191], [7.939, 7.974, 5.772], [6.907, 7.092, 0.336], [8.555, 2.342, 6.909], [3.04, 2.612, 5.365], [3.949, 7.598, 7.546], [7.905, 6.806, 2.961], [9.752, 1.698, 9.318], [5.574, 4.649, 3.33], [7.846, 10.5, 4.336]], "O": [[5.084, 7.71, 2.659], [5.535, 7.076, 5.273], [4.243, 1.408, 7.591], [0.339, 2.309, 5.866], [2.173, 3.742, 0.462], [7.783, 4.478, 4.944], [5.652, 3.85, 6.864], [8.192, 4.117, 1.865], [5.831, 9.164, 9.381], [4.576, 5.354, 0.933], [10.083, 10.275, 1.743], [1.78, 2.118, 8.789], [3.23, 10.262, 9.287], [7.412, 9.307, 1.925], [1.722, 8.912, 2.509], [6.967, 4.497, 10.398], [8.955, 9.981, 9.909], [1.273, 2.826, 3.082], [7.029, 1.481, 9.609], [1.005, 4.418, 7.217], [2.038, 10.508, 6.889], [9.533, 1.982, 1.092], [0.757, 9.387, 9.818], [10.628, 7.686, 4.517], [0.182, 0.164, 4.155], [9.348, 5.732, 6.583], [1.373, 6.428, 9.741], [3.997, 2.402, 2.297], [2.785, 7.991, 4.613], [2.374, 6.233, 2.666], [6.704, 1.719, 1.882], [9.601, 7.422, 0.45], [9.379, 7.546, 8.522], [3.59, 4.536, 8.941], [5.27, 9.647, 4.666]], "Zr": [[0.16, 5.965, 8.177], [4.328, 6.115, 3.95], [9.879, 8.395, 6.428], [1.547, 4.128, 5.214], [7.839, 6.171, 9.493], [9.115, 6.082, 4.522], [6.136, 8.133, 7.045], [7.745, 4.337, 6.917], [10.631, 0.466, 10.677], [2.422, 8.209, 9.005], [3.776, 9.383, 3.248], [1.718, 0.859, 5.31], [6.934, 8.394, 3.982], [5.431, 0.354, 8.964], [4.489, 5.494, 7.503], [10.034, 3.415, 2.712], [9.322, 1.024, 5.331], [6.517, 5.418, 1.568], [10.433, 2.856, 7.846], [8.308, 2.955, 10.418], [8.308, 0.4, 2.414], [5.289, 8.438, 0.488], [2.779, 5.905, 0.634], [8.416, 0.389, 8.245], [6.862, 3.11, 3.667]]}}, "structure_relaxed_by_dft": {"cubic_cell_side_angstrom": 10.727, "positions_angstrom": {"Al": [[4.621, 2.515, 6.318], [2.686, 0.764, 8.165], [2.296, 2.478, 1.713], [3.068, 3.077, 9.768], [3.181, 0.18, 0.265], [2.659, 7.249, 6.196], [3.901, 1.807, 3.986], [9.944, 8.523, 9.864], [6.303, 0.16, 5.405], [8.241, 7.778, 1.423], [5.081, 1.439, 1.277], [1.375, 7.515, 3.501], [1.005, 10.522, 2.6]], "N": [[3.443, 7.753, 10.666], [4.189, 1.722, 10.411], [9.7, 10.344, 6.836], [1.676, 0.816, 1.098], [6.565, 6.235, 7.9], [2.821, 0.344, 3.747], [5.559, 1.775, 4.878], [4.555, 10.301, 1.384], [10.63, 4.877, 4.016], [9.227, 4.427, 8.907], [3.149, 5.483, 5.637], [8.818, 2.236, 3.658], [6.536, 10.443, 7.212], [1.097, 7.518, 7.155], [7.933, 7.988, 5.727], [6.901, 7.073, 0.343], [8.545, 2.335, 6.914], [3.005, 2.573, 5.405], [3.961, 7.582, 7.509], [7.888, 6.795, 2.939], [9.765, 1.706, 9.325], [5.661, 4.612, 3.32], [7.796, 10.545, 4.307]], "O": [[5.069, 7.748, 2.678], [5.538, 7.037, 5.212], [4.249, 1.404, 7.624], [0.325, 2.305, 5.882], [2.19, 3.744, 0.472], [7.762, 4.465, 4.96], [5.636, 3.844, 6.871], [8.367, 4.176, 1.629], [5.832, 9.186, 9.445], [4.573, 5.466, 1.085], [10.101, 10.241, 1.759], [1.807, 2.138, 8.795], [3.238, 10.255, 9.322], [7.428, 9.298, 1.907], [1.74, 8.918, 2.498], [6.908, 4.494, 10.318], [8.962, 9.985, 9.906], [1.297, 2.858, 3.094], [7.043, 1.491, 9.609], [1.02, 4.426, 7.209], [2.036, 10.47, 6.952], [9.496, 1.901, 1.092], [0.76, 9.368, 9.783], [10.615, 7.672, 4.48], [0.163, 0.176, 4.158], [9.323, 5.747, 6.574], [1.359, 6.432, 9.72], [3.985, 2.388, 2.343], [2.774, 7.956, 4.587], [2.302, 6.217, 2.635], [6.702, 1.75, 1.883], [9.57, 7.4, 0.388], [9.375, 7.57, 8.472], [3.619, 4.572, 9.016], [5.256, 9.611, 4.723]], "Zr": [[0.166, 5.975, 8.147], [4.347, 6.07, 3.88], [9.886, 8.397, 6.396], [1.538, 4.107, 5.19], [7.842, 6.182, 9.483], [9.078, 6.074, 4.526], [6.109, 8.133, 6.979], [7.738, 4.327, 6.928], [10.637, 0.458, 10.682], [2.409, 8.234, 8.97], [3.755, 9.375, 3.268], [1.681, 0.824, 5.372], [6.923, 8.407, 3.939], [5.456, 0.365, 8.991], [4.509, 5.494, 7.531], [10.055, 3.438, 2.663], [9.29, 1.046, 5.303], [6.579, 5.37, 1.547], [10.452, 2.868, 7.865], [8.322, 2.987, 10.414], [8.316, 0.412, 2.368], [5.267, 8.401, 0.515], [2.757, 5.909, 0.614], [8.424, 0.401, 8.233], [6.819, 3.028, 3.742]]}}, "run_times": ["melt and quench on the learned potential PET-MAD-S 1.6 (with VASP's single points, to correct its pressure), 6 runs (96 to 101 atoms): 6,327 to 14,544 s each on 4 vCPUs (AMD EPYC).", "r²SCAN+rVV10 relaxation in VASP, 6 runs (96 to 101 atoms): 320 to 496 s each on 16 vCPUs (AMD EPYC, Intel Xeon).", "r²SCAN response to a field in VASP, 4 runs (98 to 101 atoms): 1,684 to 3,033 s each on 16 vCPUs (AMD EPYC).", "r²SCAN+rVV10 force constants in VASP, 4 runs (98 to 101 atoms): 504 to 937 s each on 16 vCPUs (AMD EPYC).", "r²SCAN+rVV10 elastic constants in VASP, 6 runs (96 to 101 atoms): 795 to 1,152 s each on 16 vCPUs (AMD EPYC).", "HSE06 levels in VASP, 4 runs (98 to 101 atoms): 266 to 439 s each on 16 vCPUs (AMD EPYC).", "r²SCAN optical spectrum in VASP, 4 runs (98 to 101 atoms): 682 to 1,261 s each on 16 vCPUs (AMD EPYC)."]}